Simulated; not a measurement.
{"molecule": "Ni(CO)(N2)", "what": "How carbonyl(dinitrogen)nickel ionises, takes up an electron and breaks into ions, in the gas", "formula": "CN2NiO", "ligands": {"CO": "carbonyl", "N2": "dinitrogen"}, "about": "Each species is calculated as one molecule in vacuum, in its lowest form found. Molecules are chosen to fill series, and some have never been made.", "series": ["The ions of M(CO)(N2), in the gas", "The ions of Ni(CO)L (L neutral), in the gas", "The ions of Ni(CO)ₙ(N2), in the gas", "Ions by the loss of CO from M(CO)(N2), in the gas", "Ions by the loss of CO from Ni(CO)L (L neutral), in the gas", "Ions by the loss of CO from Ni(CO)ₙ(N2), in the gas", "Ions by the loss of N2 from M(CO)(N2), in the gas", "Ions by the loss of L from Ni(CO)L (L neutral), in the gas", "Ions by the loss of N2 from Ni(CO)ₙ(N2), in the gas"], "method": {"program": "PySCF 2.15.1, with density fitting. Our own code converges most of its orbitals, by direct minimisation, moves the atoms, and does some of its sums in a faster order.", "structures": "Relaxed in ωB97X-D3(BJ) and def2-TZVP (def2-SVP on C and H past 12 atoms), with core potentials beyond Kr, and with diffuse s and p functions for an anion. Differences of its forces gave the harmonic vibrations. Hirshfeld's charges and spins rest on spherical, spin-restricted Hartree–Fock atoms in their ground configurations, with fractional fillings.", "search": "A neutral's shapes, conformers and spins were searched with the learned potential OrbMol-v2, and then with DFT. Each ion was relaxed in its likely spins, first in def2-SVP, from the neutral's structure, from forms that the potential proposed and, with up to 8 atoms, from stretched and bent ones. It's the lowest form that any start reached, even if its bonds changed. Other isomers weren't searched for, and may lie lower. For Ni(N2)⁻, a low form with other bonds that the search had passed over was then tried in ωB97M-V. Whatever its spin, such a further form is given only if, with the shared terms, it's over 0.05 eV below the first in ωB97M-V, and below it in another functional too.", "energies": "Differences of single points on those structures, with all electrons and scalar relativity (X2C), in x2c-TZVPPall with diffuse s, p and d functions (on H, x2c-TZVPall with a diffuse s). Each electronic state is the lowest found in ωB97X-D3(BJ), and the other methods start from it. Open shells are unrestricted, and so is a singlet where that was found to lower it. The main method is ωB97M-V, whose VV10 term is added after convergence, and B2GP-PLYP is a double hybrid. Each species has the spin that is lowest in ωB97M-V, unless all three other functionals put another lower. PBE0, and r²SCAN more so, tend to spread a hole or an extra electron too widely, which makes such ions too stable. An anion counts only if it holds its electron, in ωB97M-V and at its own structure, since the energy of one that doesn't depends on the basis.", "CCSD(T)": "On BHandHLYP's determinant of the same state, in x2c-QZVPPall with diffuse s to f functions (on H, x2c-TZVPPall with diffuse s and p). The empty orbitals are cut to the natural ones with fillings over about 10⁻⁴, and MP2 adds the rest. The valence is correlated, with the outer core of groups 1 to 12 and the filled d shell of groups 13 and 14. It isn't extrapolated to a complete basis.", "shared_terms": "Every method's value includes the same spin–orbit shift, from two-component X2C with Boettger's screening, in a split-valence basis, with 30% exact and 70% non-collinear Slater exchange, whose spin part is scaled where a transition metal's spin would otherwise change. In tests that scaling itself lowered a state by up to 0.14 eV (2% of an ionisation energy), and which states had it isn't recorded. The shift can also miss much of a degenerate level's lowering, which matters most in small radicals of heavy metals. Adiabatic values and thresholds are for 0 K, with the same unscaled zero-point energies. Vertical ones have none. An affinity is positive where the anion lies below the neutral.", "neutrals_whose_search_was_refined_in_PBE0-D3(BJ)_in_dft": ["CO", "Ni(CO)", "N2"]}, "checks_against_measurements": ["On 24 measured vertical ionisation energies of transition metals' compounds (d⁰ and d¹⁰ halides and oxides, metallocenes and two carbonyls), ωB97M-V is off by a mean of 0.22 eV (2.3%), which passes the limit of 5% that was set beforehand, as do its trends. It had no case like this one, so this counts as unchecked.", "On 23 measured adiabatic ionisation energies of transition metals' compounds (small oxides, carbonyls, Cp compounds and three monofluorides), ωB97M-V is off by a mean of 0.22 eV (2.9%), which passes the limit of 5% that was set beforehand, as do its trends. It had no case like this one, so this counts as unchecked.", "On 36 measured adiabatic electron affinities of transition metals' compounds (mostly oxides and carbonyls, with only two halides), ωB97M-V is off by a mean of 0.20 eV (9.8%), which passes the limit of 12% that was set beforehand, as do its trends. It had no case like this one, so this counts as unchecked.", "On 14 measured vertical detachment energies (two thirds of them of metal halides' closed-shell anions), ωB97M-V is off by a mean of 0.13 eV (2.7%), but that is too few to judge. It gave no value for 1 more. Its mean signed error is -2.0%, and its largest is 0.22 eV. Its differences between related molecules are 17% off, and 5 of the 5 that are clearly not zero have the right sign. The other methods' mean errors are PBE0-D3(BJ) 11.1% on 14, r²SCAN-D4 15.0% on 14, B2GP-PLYP-D3(BJ) 5.4% on 14, CCSD(T) 1.2% on 14.", "On 16 measured thresholds of dissociative ionisation (of halomethanes, three hydrides and three carbonyls), ωB97M-V is off by a mean of 0.25 eV (2.1%), which passes the limit of 3% that was set beforehand, as do its trends. It had no case like this one, so this counts as unchecked.", "Vertical affinities and the other thresholds have no check of their own."], "check_of_the_search": "120 of these molecules, of up to 25 atoms, were drawn at random and calculated again from other starts, with twice the search. Of 63 main-group ones, 59 kept their ionisation energies and adiabatic affinity within 0.05 eV (about 0.5% of an ionisation energy), and in 1 a value changed by over 0.2 eV or only one search found the ion. Of 57 with a transition metal, 54 kept their ionisation energies and adiabatic affinity within 0.05 eV (about 0.5% of an ionisation energy), and in none a value changed by over 0.2 eV or only one search found the ion.", "check_in_a_second_code": "Psi4 1.11 repeated ωB97M-V's single points for 56 small molecules drawn at random, from its own first guess and with no search for the electronic state. Of 99 adiabatic ionisation energies and affinities, 88 agree within 0.02 eV (about 0.2% of an ionisation energy, or 1% of an affinity), and 9 differ by over 0.1 eV. In 8 of those Psi4's total energies are the higher, as they would be if it stopped in a higher state. The median difference is 0.3 meV. ", "doubts": ["Some of these results are doubtful; see the notes after them."], "ionisation": {"vertical_ionisation_energy": {"eV": {"ωB97M-V": 7.3, "PBE0-D3(BJ)": 7.48, "r²SCAN-D4": 8.07, "B2GP-PLYP-D3(BJ)": 8.86, "CCSD(T)": 7.83}, "agreement": "They agree on its sign, and span 1.56 eV (21% of ωB97M-V's).", "of_which_eV": {"spin–orbit": -0.01}}, "adiabatic_ionisation_energy": {"eV": {"ωB97M-V": 7.02, "PBE0-D3(BJ)": 7.32, "r²SCAN-D4": 8.08, "B2GP-PLYP-D3(BJ)": 8.73, "CCSD(T)": 7.7}, "agreement": "They agree on its sign, and span 1.71 eV (24% of ωB97M-V's).", "of_which_eV": {"zero-point": 0.01, "spin–orbit": -0.01}}, "the_ion's_relaxation_from_the_neutral's_structure_in_ωB97M-V_eV": -0.28, "the_orbital_that_is_emptied_in_ωB97M-V": {"percent_on": {"Ni 3d": 71, "Ni 4s": 27}, "rms_radius_Å": 1.1, "without_that_electron_it_is_a": "doublet"}}, "attachment": {"vertical_electron_affinity": {"eV": {"ωB97M-V": 0.08, "PBE0-D3(BJ)": 0.33, "r²SCAN-D4": 0.5, "B2GP-PLYP-D3(BJ)": -1.84, "CCSD(T)": -0.12}, "agreement": "They disagree on its sign, and span 2.34 eV (2925% of ωB97M-V's).", "of_which_eV": {"spin–orbit": 0.0}}, "adiabatic_electron_affinity": {"eV": {"ωB97M-V": 0.27, "PBE0-D3(BJ)": 0.54, "r²SCAN-D4": 0.77, "B2GP-PLYP-D3(BJ)": -1.54, "CCSD(T)": 0.14}, "agreement": "They disagree on its sign, and span 2.31 eV (856% of ωB97M-V's).", "of_which_eV": {"zero-point": 0.02, "spin–orbit": 0.0}}, "anion's_vertical_detachment_energy": {"eV": {"ωB97M-V": 0.48, "PBE0-D3(BJ)": 0.69, "r²SCAN-D4": 0.82, "B2GP-PLYP-D3(BJ)": -1.5, "CCSD(T)": 0.2}, "agreement": "They disagree on its sign, and span 2.32 eV (483% of ωB97M-V's).", "of_which_eV": {"spin–orbit": 0.0}}, "the_ion's_relaxation_from_the_neutral's_structure_in_ωB97M-V_eV": -0.18, "the_extra_electron's_orbital_in_the_relaxed_anion_in_ωB97M-V": {"percent_on": {"N 2p": 56, "C 2p": 23, "O 2p": 8, "beyond the free atoms' filled and partly filled shells": 14}, "rms_radius_Å": 2.4, "without_that_electron_it_is_a": "singlet"}}, "breaking": {"a_threshold_is": "The least energy that an electron has to bring, for two parts at rest in their lowest forms. An ion can appear later than that, since no barrier or rate of breaking is calculated, and attachment happens only at the molecule's resonances, which aren't calculated either. A negative threshold means that the step gives out energy. To break a bond into neutrals or an ion pair, an electron usually has to excite the molecule first, which can take several eV more than the energy given. Only the breaks that are listed were calculated, and another, such as one within a ligand or the loss of H2 or HX, may need less.", "breaks": [{"parts": [{"species": "Ni(N2)", "name": "(dinitrogen)nickel", "spins": {"Ni(N2)": "singlet", "Ni(N2)⁺": "doublet", "Ni(N2)⁻": "doublet"}, "in_ωB97M-V_eV": {"adiabatic ionisation energy": 6.62, "adiabatic electron affinity, to Ni(N2)⁻ (as loosely held pieces)": 0.86}, "notes": ["Ni(N2)⁻ has 1 stretched or broken Ni–N bond (4.74 Å). Without the long bond, its pieces are Ni (Hirshfeld charge -0.95) and N2 (Hirshfeld charge -0.05)."]}, {"species": "CO", "name": "carbon monoxide", "spins": {"CO": "singlet", "CO⁺": "doublet"}, "in_ωB97M-V_eV": {"adiabatic ionisation energy": 14.21}, "notes": ["No form of CO⁻ was found that holds its electron and lies less than 1 eV above CO, in ωB97X-D3(BJ) and without zero-point energy."]}], "thresholds": [{"bond dissociation energy at 0 K": "Ni(CO)(N2) → Ni(N2) + CO", "eV": {"ωB97M-V": 2.08, "PBE0-D3(BJ)": 2.32, "r²SCAN-D4": 2.61, "B2GP-PLYP-D3(BJ)": 2.63, "CCSD(T)": 2.24}, "agreement": "They agree on its sign, and span 0.55 eV (26% of ωB97M-V's).", "of_which_eV": {"zero-point": -0.07, "spin–orbit": 0.0}}, {"dissociative ionisation": "e⁻ + Ni(CO)(N2) → Ni(N2)⁺ + CO + 2 e⁻", "eV": {"ωB97M-V": 8.7, "PBE0-D3(BJ)": 9.2, "r²SCAN-D4": 10.3, "B2GP-PLYP-D3(BJ)": 10.58, "CCSD(T)": 9.55}, "agreement": "They agree on its sign, and span 1.88 eV (22% of ωB97M-V's).", "of_which_eV": {"zero-point": -0.08, "spin–orbit": -0.01}, "dissociation_energy_of_Ni(CO)(N2)⁺_into_these_in_ωB97M-V_eV": 1.68}, {"dissociative ionisation": "e⁻ + Ni(CO)(N2) → Ni(N2) + CO⁺ + 2 e⁻", "eV": {"ωB97M-V": 16.29, "PBE0-D3(BJ)": 16.3, "r²SCAN-D4": 16.44, "B2GP-PLYP-D3(BJ)": 16.65, "CCSD(T)": 16.24}, "agreement": "They agree on its sign, and span 0.41 eV (3% of ωB97M-V's).", "of_which_eV": {"zero-point": -0.06, "spin–orbit": 0.0}, "dissociation_energy_of_Ni(CO)(N2)⁺_into_these_in_ωB97M-V_eV": 9.27}, {"dissociative attachment": "e⁻ + Ni(CO)(N2) → Ni(N2)⁻ (as loosely held pieces) + CO", "eV": {"ωB97M-V": 1.22, "PBE0-D3(BJ)": 1.57, "r²SCAN-D4": 2.38, "B2GP-PLYP-D3(BJ)": 3.08, "CCSD(T)": 1.97}, "agreement": "They agree on its sign, and span 1.86 eV (152% of ωB97M-V's).", "of_which_eV": {"zero-point": -0.12, "spin–orbit": -0.04}, "dissociation_energy_of_Ni(CO)(N2)⁻_into_these_in_ωB97M-V_eV": 1.49}, {"ion pair": "e⁻ + Ni(CO)(N2) → Ni(N2)⁻ (as loosely held pieces) + CO⁺ + e⁻", "eV": {"ωB97M-V": 15.43, "PBE0-D3(BJ)": 15.55, "r²SCAN-D4": 16.22, "B2GP-PLYP-D3(BJ)": 17.1, "CCSD(T)": 15.96}, "agreement": "They agree on its sign, and span 1.67 eV (11% of ωB97M-V's).", "of_which_eV": {"zero-point": -0.12, "spin–orbit": -0.04}}]}, {"parts": [{"species": "Ni(CO)", "name": "carbonylnickel", "spins": {"Ni(CO)": "singlet", "Ni(CO)⁺": "doublet", "Ni(CO)⁻": "doublet"}, "in_ωB97M-V_eV": {"adiabatic ionisation energy": 7.11, "adiabatic electron affinity": 0.38}}, {"species": "N2", "name": "nitrogen", "spins": {"N2": "singlet", "N2⁺": "doublet"}, "in_ωB97M-V_eV": {"adiabatic ionisation energy": 15.95}, "notes": ["No form of N2⁻ was found that holds its electron and lies less than 1 eV above N2, in ωB97X-D3(BJ) and without zero-point energy."]}], "thresholds": [{"bond dissociation energy at 0 K": "Ni(CO)(N2) → Ni(CO) + N2", "eV": {"ωB97M-V": 1.02, "PBE0-D3(BJ)": 1.22, "r²SCAN-D4": 1.46, "B2GP-PLYP-D3(BJ)": 1.29, "CCSD(T)": 1.17}, "agreement": "They agree on its sign, and span 0.44 eV (43% of ωB97M-V's).", "of_which_eV": {"zero-point": -0.06, "spin–orbit": 0.0}}, {"dissociative ionisation": "e⁻ + Ni(CO)(N2) → Ni(CO)⁺ + N2 + 2 e⁻", "eV": {"ωB97M-V": 8.13, "PBE0-D3(BJ)": 8.54, "r²SCAN-D4": 9.51, "B2GP-PLYP-D3(BJ)": 9.96, "CCSD(T)": 8.97}, "agreement": "They agree on its sign, and span 1.83 eV (23% of ωB97M-V's).", "of_which_eV": {"zero-point": -0.06, "spin–orbit": -0.01}, "dissociation_energy_of_Ni(CO)(N2)⁺_into_these_in_ωB97M-V_eV": 1.11}, {"dissociative ionisation": "e⁻ + Ni(CO)(N2) → Ni(CO) + N2⁺ + 2 e⁻", "eV": {"ωB97M-V": 16.98, "PBE0-D3(BJ)": 16.96, "r²SCAN-D4": 17.02, "B2GP-PLYP-D3(BJ)": 16.86, "CCSD(T)": 16.71}, "agreement": "They agree on its sign, and span 0.31 eV (2% of ωB97M-V's).", "of_which_eV": {"zero-point": -0.06, "spin–orbit": 0.0}, "dissociation_energy_of_Ni(CO)(N2)⁺_into_these_in_ωB97M-V_eV": 9.95}, {"dissociative attachment": "e⁻ + Ni(CO)(N2) → Ni(CO)⁻ + N2", "eV": {"ωB97M-V": 0.64, "PBE0-D3(BJ)": 0.6, "r²SCAN-D4": 0.61, "B2GP-PLYP-D3(BJ)": 0.6, "CCSD(T)": 0.47}, "agreement": "They agree on its sign, and span 0.17 eV (27% of ωB97M-V's).", "of_which_eV": {"zero-point": -0.07, "spin–orbit": 0.0}, "dissociation_energy_of_Ni(CO)(N2)⁻_into_these_in_ωB97M-V_eV": 0.91}, {"ion pair": "e⁻ + Ni(CO)(N2) → Ni(CO)⁻ + N2⁺ + e⁻", "eV": {"ωB97M-V": 16.6, "PBE0-D3(BJ)": 16.33, "r²SCAN-D4": 16.17, "B2GP-PLYP-D3(BJ)": 16.17, "CCSD(T)": 16.02}, "agreement": "They agree on its sign, and span 0.58 eV (3% of ωB97M-V's).", "of_which_eV": {"zero-point": -0.08, "spin–orbit": 0.0}}]}], "notes": ["In ωB97M-V the lowest dissociative ionisation here is e⁻ + Ni(CO)(N2) → Ni(CO)⁺ + N2 + 2 e⁻, at 8.13 eV. It's the lowest in the other methods too.", "In ωB97M-V the lowest dissociative attachment here is e⁻ + Ni(CO)(N2) → Ni(CO)⁻ + N2, at 0.64 eV. It's the lowest in the other methods too."]}, "structures": [{"species": "Ni(CO)(N2)", "spin": "singlet", "starts_relaxed": {"by the learned potential": 16, "by DFT": 5}, "in_ωB97X-D3(BJ)": {"parts": [{"part": "Ni", "count": 1, "Hirshfeld_charge_e": -0.06}, {"part": "CO", "count": 1, "distances_Å": {"Ni–C": 1.739}, "Hirshfeld_charge_e": -0.03}, {"part": "N2", "count": 1, "distances_Å": {"Ni–N": 1.833}, "Hirshfeld_charge_e": 0.08}], "angles_degrees": {"C–Ni–N": [180]}, "zero_point_energy_eV": 0.422, "harmonic_wavenumbers_cm⁻¹": "37 38 257 258 371 379 380 512 2149 2425", "atoms_Å": "Ni 0.000 0.000 0.000; C -0.982 -1.377 -0.403; O -1.624 -2.279 -0.668; N 1.046 1.446 0.418; N 1.672 2.310 0.668"}}, {"species": "Ni(CO)(N2)⁺", "spin": "doublet", "⟨S²⟩_in_ωB97M-V": 0.75, "starts_relaxed": {"by the learned potential": 18, "by DFT": 6}, "in_ωB97X-D3(BJ)": {"parts": [{"part": "Ni", "count": 1, "Hirshfeld_charge_e": 0.48, "Hirshfeld_spin": 0.98}, {"part": "CO", "count": 1, "distances_Å": {"Ni–C": 1.914}, "Hirshfeld_charge_e": 0.27, "Hirshfeld_spin": 0.01}, {"part": "N2", "count": 1, "distances_Å": {"Ni–N": 1.958}, "Hirshfeld_charge_e": 0.25, "Hirshfeld_spin": 0.01}], "angles_degrees": {"C–Ni–N": [180]}, "zero_point_energy_eV": 0.428, "harmonic_wavenumbers_cm⁻¹": "67 68 254 256 291 368 370 384 2334 2509", "atoms_Å": "Ni 0.000 0.000 0.000; C -1.814 0.608 0.041; O -2.872 0.961 0.065; N 1.855 -0.624 -0.042; N 2.887 -0.972 -0.065"}}, {"species": "Ni(CO)(N2)⁻", "spin": "doublet", "⟨S²⟩_in_ωB97M-V": 0.84, "starts_relaxed": {"by the learned potential": 14, "by DFT": 5}, "in_ωB97X-D3(BJ)": {"parts": [{"part": "Ni", "count": 1, "Hirshfeld_charge_e": -0.25, "Hirshfeld_spin": 0.0}, {"part": "CO", "count": 1, "distances_Å": {"Ni–C": 1.702}, "Hirshfeld_charge_e": -0.35, "Hirshfeld_spin": 0.37}, {"part": "N2", "count": 1, "distances_Å": {"Ni–N": 1.795}, "Hirshfeld_charge_e": -0.4, "Hirshfeld_spin": 0.63}], "angles_degrees": {"C–Ni–N": [180]}, "zero_point_energy_eV": 0.404, "harmonic_wavenumbers_cm⁻¹": "71 75 275 324 415 443 446 518 1947 2008", "atoms_Å": "Ni 0.000 0.000 0.000; C -0.978 -1.349 -0.346; O -1.649 -2.277 -0.588; N 1.032 1.423 0.365; N 1.689 2.330 0.597"}}], "notes_on_the_results": {"doubts": ["ωB97M-V is 0.85 eV from CCSD(T) for e⁻ + Ni(CO)(N2) → Ni(N2)⁺ + CO + 2 e⁻ (and over 0.35 eV for the vertical ionisation energy, the adiabatic ionisation energy and 4 more thresholds), so the main value is unsure.", "CCSD(T) is unsure, since its triples move it by 1.34 eV for e⁻ + Ni(CO)(N2) → Ni(N2)⁺ + CO + 2 e⁻ (and over 0.6 eV for the vertical ionisation energy, the adiabatic ionisation energy and 3 more thresholds).", "The double hybrid lies 1.98 eV outside the other functionals' range for the anion's vertical detachment energy (and over 0.6 eV for the adiabatic ionisation energy, the vertical ionisation energy, the adiabatic electron affinity, the vertical electron affinity and 2 thresholds). Either side may be wrong, as where one determinant describes a species badly.", "In the reference determinant of CCSD(T), Ni(CO)(N2)⁻ is a mixture of spins (⟨S²⟩ is 1.18, against 0.75 for a pure doublet), which makes CCSD(T) and B2GP-PLYP-D3(BJ) less sure.", "In the reference determinant of CCSD(T), Ni(CO)(N2)⁻ at the neutral's structure is a mixture of spins (⟨S²⟩ is 1.13, against 0.75 for a pure doublet), which makes CCSD(T) and B2GP-PLYP-D3(BJ) less sure."]}, "run_times": ["search over shapes, conformers and spins, with the learned potential OrbMol-v2, 2 runs (3 to 5 atoms): 15 to 17 s each on 4 vCPUs (AMD EPYC).", "ωB97X-D3(BJ) relaxations of a neutral species, with its vibrations, and its single points in four functionals and with spin–orbit coupling, and its ions at that structure, its Hartree–Fock orbitals and its dipole in small fields, in PySCF, 5 runs (2 to 5 atoms): 21 to 566 s each on 4 vCPUs (AMD EPYC).", "CCSD(T) in a quadruple-zeta basis, in PySCF, 6 runs (5 atoms): 119 to 1,009 s each on 16 vCPUs (AMD EPYC, Intel Xeon).", "search over the ions' shapes, conformers and spins, with the learned potential OrbMol-v2, 3 runs (3 to 5 atoms): 14 to 20 s each on 4 vCPUs (AMD EPYC).", "ωB97X-D3(BJ) relaxations of a cation, with its vibrations, and its single points in four functionals and with spin–orbit coupling, in PySCF, 5 runs (2 to 5 atoms): 26 to 431 s each on 4 vCPUs (AMD EPYC).", "ωB97X-D3(BJ) relaxations of an anion, with its vibrations, and its single points in four functionals and with spin–orbit coupling, in PySCF, 3 runs (3 to 5 atoms): 317 to 582 s each on 4 vCPUs (AMD EPYC).", "CCSD(T) in a quadruple-zeta basis, in PySCF, 12 runs (3 atoms): 40 to 307 s each on 8 vCPUs (AMD EPYC, Intel Xeon).", "ωB97X-D3(BJ) relaxations of an anion, with a single point in ωB97M-V, in PySCF (3 atoms): 29 s on 4 vCPUs (AMD EPYC).", "CCSD(T) in a quadruple-zeta basis, in PySCF, 4 runs (2 atoms): 7 to 13 s each on 4 vCPUs (AMD EPYC).", "ωB97X-D3(BJ) relaxations of an anion, in PySCF, 2 runs (2 atoms): 14 s each on 4 vCPUs (AMD EPYC)."]}